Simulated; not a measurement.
{"formula": "K3La2ScSe6", "space_group": "C2/m", "property": "refractive index and optical absorption", "method": {"name": "r²SCAN+rVV10 by independent particles, moved to HSE06's gap, without excitons, local fields, phonons or spin–orbit coupling", "program": "dft", "known_error": "In our tests on 54 crystals with direct gaps over 1.2 eV, it missed the refractive index measured below the gap by 3% on average, while Abbe numbers were about a quarter too high, and absorption near the edge was often only half the measured."}, "notes": ["r²SCAN+rVV10 misplaces the f levels of La, so the transitions from or to them are unreliable.", "The onsets share the error of HSE06's gap. In our tests on 150 semiconductors to which it gave 1 to 4 eV, HSE06 missed the measured gap by 0.3 eV on average, and was up to about 1 eV too narrow in ionic ones.", "Coordinates of k are in the reciprocal axes of the conventional cell.", "The remaining notes are on the crystal's structure and ground state.", "The gap in r²SCAN+rVV10 is typically 20 to 30% too narrow, by our tests."], "structure": {"cell": {"a": 7.402, "b": 12.824, "c": 7.934, "beta": 108.23}, "sites": [["K", "2a", 0, 0, 0], ["K", "4g", 0, 0.3298, 0], ["La", "4h", 0, 0.1663, 0.5], ["Sc", "2d", 0, 0.5, 0.5], ["Se", "4i", 0.2602, 0, 0.7091], ["Se", "8j", 0.225, 0.3447, 0.709]], "relaxed_in": "r²SCAN+rVV10", "starting_structure": "a calculated one from the Alexandria database"}, "values": {"refractive_index_at_long_wavelengths": 2.29, "electronic_permittivity": 5.26, "refractive_index_at_589_nm": 2.46, "refractive_index_at_589_nm_by_polarisation": {"perpendicular to the ab plane": 2.32, "along b": 2.52, "along a": 2.52}, "birefringence_at_long_wavelengths": 0.144, "birefringence_at_589_nm": 0.201, "abbe_number": 9.4, "onset_of_direct_absorption_at_1_per_μm_eV": 3.25, "onset_above_band_gap_eV": 0.49, "onset_of_direct_absorption_at_10_per_μm_eV": 3.38, "direct_absorption_at_589_nm_per_μm": 0, "efficiency_of_an_ideal_solar_cell_0.5_μm_thick_by_direct_absorption_percent": 2.2}, "ground_state": {"method": "r²SCAN+rVV10", "program": "dft", "energy_above_hull_meV_per_atom": 24, "magnetic_order": "none"}, "notes_on_the_results": {"notes": ["Every transition is moved up by 0.54 eV, which makes the least direct gap 3.09 eV, as in HSE06. The band gap in HSE06 is 2.76 eV, and without phonons nothing is absorbed between the two.", "The transition across r²SCAN+rVV10's least direct gap, at the zone-boundary point k = (0.5, 0.5, −0.5), is forbidden or nearly so: its Kane energy 2|p|²/m is under 0.01 eV. The first transition at that point whose mean Kane energy is 1 eV or more lies 0.18 eV higher.", "The polarisations' onsets lie close together: their spread, from where one reaches 1 per μm to where all do, is 0.06 eV.", "Up to 10 eV, the mean ε₂, smoothed by 0.1 eV, has 5 peaks, of which the lowest in energy and the most prominent are 7.9 at 3.7 eV, 6.1 at 4.7 eV, 5.6 at 5.2 eV and 7.1 at 6.9 eV.", "Sunlight (AM1.5G) offers 3.4 mA/cm² above the band gap of 2.76 eV, of which a film 500 nm thick on a mirror, with no reflection at its front, absorbs 1.0 by direct transitions. With only the radiative loss of a perfect absorber with that gap, a film's efficiency would be 2.2%. With so indirect a gap a real film also absorbs with a phonon's help, as silicon does, and could be far more efficient.", "Spin–orbit coupling, which is left out, narrows the band gap by 0.15 eV, but hardly changes the least direct one."]}, "run_times": {"this_property": ["HSE06 single point with band energies (12 atoms, 3×3×3 k-mesh, bands at 5 k-points): 34 s on 16 vCPUs (Intel Xeon).", "r²SCAN+rVV10 single point with independent-particle optics (12 atoms, 60 k-points, 30-point k-mesh for the optics, 170 bands, k·p interpolation between the k-points): 3.6 min on 4 vCPUs (Intel Xeon).", "r²SCAN+rVV10 single point with independent-particle optics (12 atoms, 60 k-points, 1 k-point for the optics, 56 empty bands): 81 s on 4 vCPUs (Intel Xeon).", "Together these used 29 vCPU-minutes."]}}